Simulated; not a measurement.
{"formula": "NbCrGe", "space_group": "Pnma", "property": "magnetocrystalline anisotropy and orbital moments", "method": {"name": "r²SCAN with spin–orbit coupling, in the projected form, by second variation, summed by tetrahedra, without the spins' canting", "program": "dft", "known_error": "On 20 ferromagnetic metals in our tests, given their measured structures and orders, it had the measured easy direction for 16 and the anisotropy constant within a factor of two for 10, but another order can reverse its sign. r²SCAN has no unique form for spins that can tilt. On 60 random magnets with small cells, in the DFT code but with smearing, older PAW data and coarser k-meshes, the spin–orbit part in its multicollinear form, which we trust less, differed from the projected form's by a median of 21%, and had the other sign for 6."}, "notes": ["In the calculated order, spins are opposed in all of the Cr–Cr pairs at 2.70 Å and in none at 3.76 Å. The real crystal's pattern can be another.", "The anisotropy is for 0 K, and includes the dipolar energy. We haven't tested the orbital moments against measurements.", "The remaining notes are on the crystal's structure and ground state.", "r²SCAN can give a metal moments that are too large, or that the real one lacks, and can choose the wrong order.", "r²SCAN's large moments on Cr made several metals' volumes over 5% too large in our tests."], "caution": "Some of these results are doubtful; see the notes after them.", "values": {"anisotropy_constant_MJ_per_m3": 0.088, "anisotropy_energy_meV_per_magnetic_atom": 0.025, "easy_axis": "c", "hard_axis": "b", "direction_is_clear_of_the_k_point_error": true, "orbital_moments_μB": {"spins along c": {"Nb": -0.006, "Cr": -0.008}, "spins along a": {"Nb": -0.003, "Cr": -0.007}}}, "structure": {"cell": {"a": 6.4, "b": 3.755, "c": 7.74}, "sites": [["Nb", "4c", 0.0358, 0.25, 0.1738], ["Cr", "4c", 0.1364, 0.25, 0.5553], ["Ge", "4c", 0.2551, 0.25, 0.8641]], "relaxed_in": "r²SCAN", "starting_structure": "a calculated one from the Alexandria database"}, "ground_state": {"method": "r²SCAN", "program": "dft", "energy_above_hull_meV_per_atom": 0, "magnetic_order": "antiferromagnetic"}, "notes_on_the_results": {"notes": ["Spin–orbit coupling is added to the collinear state by second variation. In r²SCAN the spin moments within atomic spheres are Nb ±0.26, Cr ±2.70 μB.", "The easiest direction is c. Spins along a cost 0.0254 meV per magnetic atom more, and along b, the hardest, 0.0959. The barrier between the first two is K = 0.088 MJ/m³, to within about 0.030 from the k-points and how they are summed.", "In meV per magnetic atom, the energy along a less that along c is made of +0.0048 from spin–orbit coupling in second variation with smearing, +0.0038 from removing the smearing and +0.0168 from the dipolar fields between the atoms (without a sample's shape). Half the change in each element's spin–orbit energy is Nb +0.0255, Cr −0.0130, Ge −0.0084. That splits what two elements cause together equally between them, and would add up to the first part if second order were exact. The shares leave out what removing the smearing adds, so they are at best a rough guide to which element causes the anisotropy.", "Orbital moments are means over a site's atoms, projected on orthogonalised (Löwdin) atomic orbitals, in second variation, and positive where parallel to the atom's spin.", "The elements' parts nearly cancel, so second variation may be far off a self-consistent result.", "The dipolar part is summed over the spin density of the run without spin–orbit coupling. It leaves out each atom's field on itself, taking an atom to be all the points that lie nearest to it. With touching spheres as the atoms, it would be +0.0159 meV per magnetic atom, in place of +0.0168.", "In its projected form, r²SCAN sees the spin density only along the direction that is being tested, so a tilt of the spins away from that direction has no exchange field. Symmetry lets the spins cant when they lie along some of these directions. The projected form leaves out the energy of that canting, which can exceed the whole anisotropy, and reverse its sign.", "The finest k-mesh has 2,000 points. The directions' energies are summed on it by tetrahedra, which have no smearing but converge more slowly with the k-mesh. The density, the spin and orbital moments and the elements' shares have a Gaussian smearing of 0.1 eV. The PAW data and the cutoff, of 528 eV, are the defaults of the DFT code."]}, "run_times": {"this_property": ["r²SCAN single point (12 atoms, 250 k-points, spin-polarised): 68 s on 8 vCPUs (Intel Xeon).", "NumPy and SciPy, dipolar sum over the spin density: 10 s on 8 vCPUs (Intel Xeon).", "r²SCAN single point with force-theorem magnetic anisotropy, continued from the converged state (12 atoms, 250 k-points, 2,000-point k-mesh for the non-self-consistent bands, spin-polarised): 15 min on 8 vCPUs (Intel Xeon).", "Together these used 2.2 vCPU-hours."]}}